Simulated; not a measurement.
{"formula": "LuMnSi", "space_group": "Pnma", "property": "altermagnetism and spin splitting", "method": {"name": "r²SCAN", "program": "dft", "known_error": "Its classing of a given order agreed with a second analysis for all 137 antiferromagnets in our tests, so it is as sure as the calculated order and structure."}, "notes": ["These values belong to the calculated collinear order, which may well not be the real one, and another order would have others.", "In the calculated order, spins are opposed in all of the Mn–Mn pairs at 2.98 Å and in none at 4.02 Å. The real crystal's pattern can be another.", "The remaining notes are on the crystal's structure and ground state.", "r²SCAN can give a metal moments that are too large, or that the real one lacks, and can choose the wrong order.", "r²SCAN's large moments on Mn made several metals' volumes over 5% too large in our tests."], "values": {"is_altermagnet": false, "largest_spin_moment_within_a_sphere_μB": 3.49, "best_other_order_less_best_altermagnet_meV_per_magnetic_atom": -13}, "measured": ["Measured: ordered moment 2.18 μB (for Mn, at 2 K, by neutron diffraction).", "Measured: ordered moment 2.18 μB (for Mn, 2 K, neutron diffraction)."], "structure": {"cell": {"a": 6.79, "b": 4.017, "c": 7.851}, "sites": [["Lu", "4c", 0.0223, 0.25, 0.1825], ["Mn", "4c", 0.1443, 0.25, 0.5633], ["Si", "4c", 0.2742, 0.25, 0.8816]], "relaxed_in": "r²SCAN", "starting_structure": "a measured one from the Crystallography Open Database"}, "ground_state": {"method": "r²SCAN", "program": "dft", "energy_above_hull_meV_per_atom": 0, "magnetic_order": "antiferromagnetic"}, "notes_on_the_results": {"notes": ["It isn't an altermagnet, since an inversion takes one spin's atoms to the other's, which makes the two spins' bands the same at every k-point. Of the orders that were searched, the best altermagnet lies 13 meV per Mn higher. That compares the best order of each sort on the structure and k-points of the search's rougher runs, and so leaves out what each gains by relaxing."]}}